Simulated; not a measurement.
{"formula": "FeCl2F2", "space_group": "Cmmm", "property": "band gap", "method": {"name": "HSE06, without phonons or spin–orbit coupling", "program": "dft", "known_error": "In our tests on 44 magnetic insulators of 3d metals, HSE06 missed the measured gap, mostly an edge of absorption, by 0.7 eV on average, and was usually too wide."}, "notes": ["Whether the gap is direct is judged in the zone of the magnetic cell, which is 4 times as large as the crystal's primitive cell and folds its bands.", "The remaining notes are on the crystal's structure and ground state.", "r²SCAN+U+rVV10 can choose the wrong magnetic order, or give one to a crystal that really has none."], "caution": "The crystal's structure or ground state is in some doubt; see the notes after the results.", "structure": {"cell": {"a": 7.464, "b": 8.353, "c": 2.907}, "sites": [["Fe", "2a", 0, 0, 0], ["Cl", "4i", 0, 0.2872, 0], ["F", "4h", 0.171, 0, 0.5]], "relaxed_in": "r²SCAN+U+rVV10 (U = 2.5 eV on Fe)", "starting_structure": "a calculated one, made by putting other elements into a structure from the Materials Project or the Crystallography Open Database and relaxing it with the learned potential PET-OMat"}, "values": {"band_gap_eV": 1.78, "gap_type": "indirect", "least_direct_gap_eV": 1.82, "sizes_of_the_largest_moments_within_atomic_spheres_μB": {"Fe": 4.03, "Cl": 0.23, "F": 0.19}}, "ground_state": {"method": "r²SCAN+U+rVV10", "program": "dft", "energy_above_hull_meV_per_atom": 196, "band_gap_eV": 0.76, "magnetic_order": "antiferromagnetic"}, "notes_on_the_results": {"notes": ["The remaining notes are on the crystal's structure and ground state.", "In its magnetic order, a distortion shifts atoms by up to 0.09 Å, which is averaged out in the structure that is given."]}, "run_times": {"this_property": ["HSE06 single point with band energies (20 atoms, 24 k-points, bands at 8 k-points, spin-polarised): 96 s on 16 vCPUs (AMD EPYC)."]}}